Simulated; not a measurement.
{"material": "amorphous Sn₃₈Ga₂₆In₂₀Zn₁₆ oxide", "nominal_atomic_percent": {"Ga": 9.96, "In": 7.66, "O": 61.69, "Sn": 14.56, "Zn": 6.13}, "how_its_cells_were_made": "The learned potential PET-MAD-S 1.6 cooled 6 melts of about 102 atoms (starting temperature 3400 to 3800 K) at 74 to 83 K/ps, with its pressure corrected to DFT's, to 45% of their starting temperature, and then to 300 K in a few ps. VASP, in r²SCAN+rVV10 without spin, then relaxed each glass's atoms and volume at 0 K. Springs kept the hot anions from pairing. So fast a quench leaves more disorder than a real glass has, and the composition may really crystallise or unmix.", "cell": "Number 6 of 6. One cell's values scatter about the glass's.", "atoms_in_the_cell": {"Ga": 10, "In": 8, "O": 63, "Sn": 15, "Zn": 6}, "structure": {"method": "A learned potential's quench, last relaxed in r²SCAN+rVV10 by our DFT code.", "cubic_cell_side_angstrom": 10.843, "positions_angstrom": {"Ga": [[7.7, 9.55, 2.98], [1.0, 8.26, 5.89], [7.08, 7.88, 5.98], [4.93, 9.98, 4.77], [2.36, 9.0, 10.13], [0.43, 2.2, 4.77], [5.42, 2.23, 2.16], [3.35, 3.83, 0.15], [3.26, 1.31, 5.74], [1.51, 7.21, 1.8]], "In": [[7.13, 8.77, 10.2], [10.65, 4.76, 3.03], [2.95, 4.01, 3.46], [8.48, 2.56, 6.91], [10.7, 7.6, 9.01], [4.45, 0.41, 10.33], [9.97, 5.26, 6.03], [2.16, 5.67, 6.39]], "O": [[10.82, 2.74, 3.04], [3.61, 9.48, 0.63], [9.74, 0.93, 1.16], [7.74, 5.66, 1.46], [1.55, 8.88, 2.72], [6.28, 5.69, 4.94], [2.65, 10.68, 9.29], [5.54, 6.57, 2.57], [2.8, 6.19, 2.74], [0.28, 9.58, 9.68], [6.54, 4.23, 7.39], [5.31, 8.22, 5.47], [8.39, 6.67, 6.58], [3.89, 5.6, 10.71], [8.29, 10.55, 9.98], [5.64, 9.91, 9.11], [9.19, 4.42, 7.91], [7.9, 9.48, 6.67], [6.81, 9.35, 1.36], [7.68, 8.02, 4.08], [3.81, 5.17, 5.05], [7.22, 2.75, 5.2], [9.44, 9.19, 1.95], [0.41, 0.35, 4.79], [4.44, 10.76, 6.42], [1.24, 0.41, 1.89], [4.26, 2.72, 9.44], [0.54, 9.61, 7.08], [10.7, 6.43, 1.93], [2.04, 1.47, 7.27], [4.22, 8.84, 3.21], [10.54, 5.75, 9.79], [2.19, 2.63, 4.82], [6.42, 4.99, 9.77], [6.85, 1.59, 7.75], [0.86, 5.28, 4.78], [0.21, 1.78, 9.72], [4.85, 3.04, 3.74], [5.01, 3.75, 1.16], [8.97, 5.19, 4.12], [4.16, 1.01, 1.53], [3.39, 0.2, 4.22], [1.06, 4.12, 7.49], [9.74, 0.79, 7.36], [7.24, 1.96, 2.12], [5.6, 7.39, 10.68], [0.43, 6.89, 7.07], [6.34, 10.63, 3.82], [2.65, 7.62, 5.54], [3.25, 8.1, 8.68], [8.88, 10.74, 4.04], [1.48, 7.59, 10.84], [4.23, 2.77, 6.56], [3.6, 5.2, 7.86], [8.52, 7.36, 9.46], [10.33, 3.78, 0.54], [1.95, 3.65, 9.82], [6.14, 1.56, 10.58], [6.08, 7.14, 7.93], [10.02, 3.11, 5.68], [8.25, 2.92, 9.8], [10.46, 8.69, 4.77], [2.26, 3.3, 1.58]], "Sn": [[4.49, 6.57, 9.03], [0.52, 2.18, 1.15], [9.66, 10.22, 5.93], [0.76, 0.35, 8.39], [5.6, 3.88, 5.52], [4.13, 7.01, 4.17], [6.29, 2.99, 9.08], [3.01, 10.38, 2.4], [10.77, 10.05, 3.14], [10.78, 3.85, 9.31], [2.85, 3.23, 8.03], [5.79, 5.56, 0.78], [7.45, 6.17, 3.42], [7.63, 5.85, 8.26], [8.05, 1.46, 0.29]], "Zn": [[4.18, 9.54, 7.78], [7.23, 10.65, 8.12], [5.14, 8.44, 1.53], [7.51, 1.38, 3.97], [9.88, 9.99, 0.24], [9.48, 5.74, 0.54]]}}, "density": {"method": "The volume that VASP's r²SCAN+rVV10 gave after the learned potential's quench.", "known_error": "It was 4% from the measured density (root mean square) in 45 oxide glasses and dense films.", "g_per_cm3": 6.25}, "thermal_conductivity": {"method": "Calculated by the harmonic theory of Allen and Feldman, in r²SCAN+rVV10 without spin, by our plane-wave PAW DFT code. That relaxed the cell's atoms again at its volume, to 0.003 eV/Å, and found its force constants by perturbation theory, at 500 eV and Γ. They were interpolated to 4×4×4 wavevectors, with the long-ranged forces of the Born charges. A mode's diffusivity sums its couplings to the others by the heat flux, and we gave that sum's delta function a Gaussian's standard deviation of 1 meV, which is four spacings of the lower half of the modes. The modes have Bose–Einstein statistics, and the structure is frozen at every temperature. Anharmonicity, the long free paths of sound waves, any electrons' heat and a film's interfaces are left out.", "known_error": "It usually reads low, and it failed its check on films. For about 55 bulk oxide glasses at room temperature, it gave a median 0.8 of the measured value, and 0.65 to 1.1 for eight in ten. About a quarter of those were measured as diffusivities, which we multiplied by our own heat capacities. For 19 oxide and nitride films the median was 0.8 too, but that range was 0.5 to 1.6, and it predicted the changes between one laboratory's films no better than assuming none. In–Zn and In–Ga–Zn oxides read 0.45 to 0.75, and no oxide of Hf or Zr could be checked. Other temperatures are nearly unchecked, and the cold values can be much lower still, as Si₃N₄'s was at 100 K.", "cautions": ["Some of these results are doubtful; see the notes after them."], "at_300_k_w_per_m_k": 0.823, "along_x_y_and_z_at_300_k_w_per_m_k": [0.844, 0.804, 0.82], "by_temperature_w_per_m_k": {"100 K": 0.457, "150 K": 0.602, "200 K": 0.703, "250 K": 0.773, "300 K": 0.823, "400 K": 0.883, "500 K": 0.917, "600 K": 0.936}, "notes_on_the_results": {"cautions": ["In this cell, some interpolated modes away from Γ are imaginary, and are left out."]}}, "dielectric_response": {"method": "Perturbation theory in r²SCAN+rVV10 by our DFT code, on a shifted 2×2×2 mesh, with the ions' part from the harmonic modes at Γ. One soft mode can dominate that part in a cell.", "known_error": "These weren't themselves checked against measurements. In 356 oxide cells both constants were a median 2% above those of a method in VASP, whose static constant erred by about 25% against measured oxides. That one was 1.6 to 1.8 times too high for five of nine films with much La or Zr, and only 0.4 to 0.6 of the four highest measured constants, those of Nb₂O₅, SrTa₂O₆, LaLuO₃ and a bismuth borate.", "electronic_dielectric_constant": 4.21, "static_dielectric_constant": 17.2, "mean_born_charges_e": {"Ga": 3.04, "In": 3.28, "O": -2.07, "Sn": 4.07, "Zn": 2.14}}, "run_times": ["r²SCAN+rVV10 relaxation, perturbation theory with a field and Allen–Feldman sums in our DFT code (102 atoms): 627 s on 16 vCPUs (AMD EPYC)."]}